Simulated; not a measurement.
{"molecule": "NiCpH", "what": "How (cyclopentadienyl)hydridonickel ionises, takes up an electron and breaks into ions, in the gas", "formula": "C5H6Ni", "ligands": {"Cp": "cyclopentadienyl"}, "about": "Each species is calculated as one molecule in vacuum, in its lowest form found. Molecules are chosen to fill series, and some have never been made.", "series": ["The ions of MCpH, in the gas", "The ions of NiHX, in the gas", "The ions of NiCpX, in the gas", "The ions of NiCp₂₋ₙHₙ, in the gas", "Ions by the loss of Cp from MCpH, in the gas", "Ions by the loss of X from NiHX, in the gas", "Ions by the loss of Cp from NiCpX, in the gas", "Ions by the loss of H from MCpH, in the gas", "Ions by the loss of H from NiHX, in the gas", "Ions by the loss of X from NiCpX, in the gas"], "method": {"program": "PySCF 2.15.1, with density fitting. Our own code converges most of its orbitals, by direct minimisation, moves the atoms, and does some of its sums in a faster order.", "structures": "Relaxed in ωB97X-D3(BJ) and def2-TZVP (def2-SVP on C and H past 12 atoms), with core potentials beyond Kr, and with diffuse s and p functions for an anion. Differences of its forces gave the harmonic vibrations. Hirshfeld's charges and spins rest on spherical, spin-restricted Hartree–Fock atoms in their ground configurations, with fractional fillings.", "search": "A neutral's shapes, conformers and spins were searched with the learned potential OrbMol-v2, and then with DFT. Each ion was relaxed in its likely spins, first in def2-SVP, from the neutral's structure, from forms that the potential proposed and, with up to 8 atoms, from stretched and bent ones. It's the lowest form that any start reached, even if its bonds changed. Other isomers weren't searched for, and may lie lower.", "energies": "Differences of single points on those structures, with all electrons and scalar relativity (X2C), in x2c-TZVPPall with diffuse s, p and d functions (on H, x2c-TZVPall with a diffuse s). Each electronic state is the lowest found in ωB97X-D3(BJ), and the other methods start from it. Open shells are unrestricted, and so is a singlet where that was found to lower it. The main method is ωB97M-V, whose VV10 term is added after convergence, and B2GP-PLYP is a double hybrid. Each species has the spin that is lowest in ωB97M-V, unless all three other functionals put another lower. PBE0, and r²SCAN more so, tend to spread a hole or an extra electron too widely, which makes such ions too stable. An anion counts only if it holds its electron, in ωB97M-V and at its own structure, since the energy of one that doesn't depends on the basis.", "CCSD(T)": "On BHandHLYP's determinant of the same state, in x2c-QZVPPall with diffuse s to f functions (on H, x2c-TZVPPall with diffuse s and p). The empty orbitals are cut to the natural ones with fillings over about 10⁻⁴, and MP2 adds the rest. The valence is correlated, with the outer core of groups 1 to 12 and the filled d shell of groups 13 and 14. It isn't extrapolated to a complete basis.", "shared_terms": "Every method's value includes the same spin–orbit shift, from two-component X2C with Boettger's screening, in a split-valence basis, with 30% exact and 70% non-collinear Slater exchange, whose spin part is scaled where a transition metal's spin would otherwise change. In tests that scaling itself lowered a state by up to 0.14 eV (2% of an ionisation energy), and which states had it isn't recorded. The shift can also miss much of a degenerate level's lowering, which matters most in small radicals of heavy metals. Adiabatic values and thresholds are for 0 K, with the same unscaled zero-point energies. Vertical ones have none. An affinity is positive where the anion lies below the neutral.", "neutrals_whose_search_was_refined_in_PBE0-D3(BJ)_in_dft": ["NiCpH", "Cp", "NiCp"]}, "checks_against_measurements": ["On 24 measured vertical ionisation energies of transition metals' compounds (d⁰ and d¹⁰ halides and oxides, metallocenes and two carbonyls), ωB97M-V is off by a mean of 0.22 eV (2.3%), which passes the limit of 5% that was set beforehand, as do its trends. It had no case like this one, so this counts as unchecked.", "On 23 measured adiabatic ionisation energies of transition metals' compounds (small oxides, carbonyls, Cp compounds and three monofluorides), ωB97M-V is off by a mean of 0.22 eV (2.9%), which passes the limit of 5% that was set beforehand, as do its trends. It had no case like this one, so this counts as unchecked.", "On 36 measured adiabatic electron affinities of transition metals' compounds (mostly oxides and carbonyls, with only two halides), ωB97M-V is off by a mean of 0.20 eV (9.8%), which passes the limit of 12% that was set beforehand, as do its trends. It had no case like this one, so this counts as unchecked.", "On 14 measured vertical detachment energies (two thirds of them of metal halides' closed-shell anions), ωB97M-V is off by a mean of 0.13 eV (2.7%), but that is too few to judge. It gave no value for 1 more. Its mean signed error is -2.0%, and its largest is 0.22 eV. Its differences between related molecules are 17% off, and 5 of the 5 that are clearly not zero have the right sign. The other methods' mean errors are PBE0-D3(BJ) 11.1% on 14, r²SCAN-D4 15.0% on 14, B2GP-PLYP-D3(BJ) 5.4% on 14, CCSD(T) 1.2% on 14.", "On 16 measured thresholds of dissociative ionisation (of halomethanes, three hydrides and three carbonyls), ωB97M-V is off by a mean of 0.25 eV (2.1%), which passes the limit of 3% that was set beforehand, as do its trends. It had no case like this one, so this counts as unchecked.", "Vertical affinities and the other thresholds have no check of their own."], "check_of_the_search": "120 of these molecules, of up to 25 atoms, were drawn at random and calculated again from other starts, with twice the search. Of 63 main-group ones, 59 kept their ionisation energies and adiabatic affinity within 0.05 eV (about 0.5% of an ionisation energy), and in 1 a value changed by over 0.2 eV or only one search found the ion. Of 57 with a transition metal, 54 kept their ionisation energies and adiabatic affinity within 0.05 eV (about 0.5% of an ionisation energy), and in none a value changed by over 0.2 eV or only one search found the ion.", "check_in_a_second_code": "Psi4 1.11 repeated ωB97M-V's single points for 56 small molecules drawn at random, from its own first guess and with no search for the electronic state. Of 99 adiabatic ionisation energies and affinities, 88 agree within 0.02 eV (about 0.2% of an ionisation energy, or 1% of an affinity), and 9 differ by over 0.1 eV. In 8 of those Psi4's total energies are the higher, as they would be if it stopped in a higher state. The median difference is 0.3 meV. ", "doubts": ["Some of these results are doubtful; see the notes after them."], "ionisation": {"vertical_ionisation_energy": {"eV": {"ωB97M-V": 8.5, "PBE0-D3(BJ)": 8.41, "r²SCAN-D4": 8.15, "B2GP-PLYP-D3(BJ)": 8.71, "CCSD(T)": 8.47}, "agreement": "They agree on its sign, and span 0.56 eV (7% of ωB97M-V's).", "of_which_eV": {"spin–orbit": 0.0}}, "adiabatic_ionisation_energy": {"the_ion_is": "rearranged", "eV": {"ωB97M-V": 6.96, "PBE0-D3(BJ)": 7.03, "r²SCAN-D4": 7.35, "B2GP-PLYP-D3(BJ)": 6.48, "CCSD(T)": 7.03}, "agreement": "They agree on its sign, and span 0.87 eV (12% of ωB97M-V's).", "of_which_eV": {"zero-point": 0.15, "spin–orbit": 0.0}}, "the_ion's_relaxation_from_the_neutral's_structure_in_ωB97M-V_eV": -1.69, "the_orbital_that_is_emptied_in_ωB97M-V": {"percent_on": {"C 2p": 63, "Ni 3d": 16, "Ni 4s": 11, "H 1s": 8}, "rms_radius_Å": 1.9, "without_that_electron_it_is_a": "doublet"}, "notes": ["NiCpH⁺ has 1 stretched or broken Ni–H bond (2.72 Å) and 1 new C–H contact at a bonding distance (1.10 Å).", "A spectrum is unlikely to show the adiabatic value, since that form is so unlike the neutral, and a barrier may lie between them.", "In the search's def2-SVP, the lowest form with the neutral's bonds is a quartet 2.1 eV higher, which may not be a minimum."]}, "attachment": {"vertical_electron_affinity": {"eV": {"ωB97M-V": 1.05, "PBE0-D3(BJ)": 0.93, "r²SCAN-D4": 1.01, "B2GP-PLYP-D3(BJ)": 1.68, "CCSD(T)": 1.22}, "agreement": "They agree on its sign, and span 0.75 eV (71% of ωB97M-V's).", "of_which_eV": {"spin–orbit": 0.03}}, "adiabatic_electron_affinity": {"eV": {"ωB97M-V": 1.29, "PBE0-D3(BJ)": 1.16, "r²SCAN-D4": 1.09, "B2GP-PLYP-D3(BJ)": 1.9, "CCSD(T)": 1.32}, "agreement": "They agree on its sign, and span 0.81 eV (63% of ωB97M-V's).", "of_which_eV": {"zero-point": 0.08, "spin–orbit": 0.01}}, "anion's_vertical_detachment_energy": {"eV": {"ωB97M-V": 1.56, "PBE0-D3(BJ)": 1.44, "r²SCAN-D4": 1.44, "B2GP-PLYP-D3(BJ)": 2.14, "CCSD(T)": 1.71}, "agreement": "They agree on its sign, and span 0.70 eV (45% of ωB97M-V's).", "of_which_eV": {"spin–orbit": 0.01}}, "the_ion's_relaxation_from_the_neutral's_structure_in_ωB97M-V_eV": -0.18, "the_extra_electron's_orbital_in_the_relaxed_anion_in_ωB97M-V": {"percent_on": {"Ni 3d": 72, "C 2p": 13, "Ni 4s": 12}, "rms_radius_Å": 1.4, "without_that_electron_it_is_a": "triplet"}}, "breaking": {"a_threshold_is": "The least energy that an electron has to bring, for two parts at rest in their lowest forms. An ion can appear later than that, since no barrier or rate of breaking is calculated, and attachment happens only at the molecule's resonances, which aren't calculated either. A negative threshold means that the step gives out energy. To break a bond into neutrals or an ion pair, an electron usually has to excite the molecule first, which can take several eV more than the energy given. Only the breaks that are listed were calculated, and another, such as one within a ligand or the loss of H2 or HX, may need less.", "breaks": [{"parts": [{"species": "NiH", "name": "nickel monohydride", "spins": {"NiH": "doublet", "NiH⁺": "triplet", "NiH⁻": "triplet"}, "in_ωB97M-V_eV": {"adiabatic ionisation energy": 8.58, "adiabatic electron affinity": 0.34}}, {"species": "Cp", "name": "cyclopentadienyl radical", "spins": {"Cp": "doublet", "Cp⁺": "triplet", "Cp⁻": "singlet"}, "in_ωB97M-V_eV": {"adiabatic ionisation energy": 8.32, "adiabatic electron affinity": 1.78}}], "thresholds": [{"bond dissociation energy at 0 K": "NiCpH → NiH + Cp", "eV": {"ωB97M-V": 2.71, "PBE0-D3(BJ)": 2.82, "r²SCAN-D4": 3.09, "B2GP-PLYP-D3(BJ)": 3.13, "CCSD(T)": 3.15}, "agreement": "They agree on its sign, and span 0.44 eV (16% of ωB97M-V's).", "of_which_eV": {"zero-point": -0.19, "spin–orbit": -0.01}}, {"dissociative ionisation": "e⁻ + NiCpH → NiH⁺ + Cp + 2 e⁻", "eV": {"ωB97M-V": 11.29, "PBE0-D3(BJ)": 11.31, "r²SCAN-D4": 11.62, "B2GP-PLYP-D3(BJ)": 11.27, "CCSD(T)": 11.74}, "agreement": "They agree on its sign, and span 0.47 eV (4% of ωB97M-V's).", "of_which_eV": {"zero-point": -0.18, "spin–orbit": -0.01}, "dissociation_energy_of_NiCpH⁺_into_these_in_ωB97M-V_eV": 4.33}, {"dissociative ionisation": "e⁻ + NiCpH → NiH + Cp⁺ + 2 e⁻", "eV": {"ωB97M-V": 11.03, "PBE0-D3(BJ)": 11.06, "r²SCAN-D4": 11.28, "B2GP-PLYP-D3(BJ)": 11.32, "CCSD(T)": 11.54}, "agreement": "They agree on its sign, and span 0.51 eV (5% of ωB97M-V's).", "of_which_eV": {"zero-point": -0.11, "spin–orbit": -0.01}, "dissociation_energy_of_NiCpH⁺_into_these_in_ωB97M-V_eV": 4.07}, {"dissociative attachment": "e⁻ + NiCpH → NiH⁻ + Cp", "eV": {"ωB97M-V": 2.37, "PBE0-D3(BJ)": 2.35, "r²SCAN-D4": 2.48, "B2GP-PLYP-D3(BJ)": 2.75, "CCSD(T)": 2.71}, "agreement": "They agree on its sign, and span 0.40 eV (17% of ωB97M-V's).", "of_which_eV": {"zero-point": -0.21, "spin–orbit": -0.02}, "dissociation_energy_of_NiCpH⁻_into_these_in_ωB97M-V_eV": 3.65}, {"dissociative attachment": "e⁻ + NiCpH → NiH + Cp⁻", "eV": {"ωB97M-V": 0.93, "PBE0-D3(BJ)": 1.09, "r²SCAN-D4": 1.4, "B2GP-PLYP-D3(BJ)": 1.29, "CCSD(T)": 1.33}, "agreement": "They agree on its sign, and span 0.47 eV (51% of ωB97M-V's).", "of_which_eV": {"zero-point": -0.19, "spin–orbit": -0.01}, "dissociation_energy_of_NiCpH⁻_into_these_in_ωB97M-V_eV": 2.21}, {"ion pair": "e⁻ + NiCpH → NiH⁺ + Cp⁻ + e⁻", "eV": {"ωB97M-V": 9.51, "PBE0-D3(BJ)": 9.58, "r²SCAN-D4": 9.94, "B2GP-PLYP-D3(BJ)": 9.44, "CCSD(T)": 9.92}, "agreement": "They agree on its sign, and span 0.50 eV (5% of ωB97M-V's).", "of_which_eV": {"zero-point": -0.18, "spin–orbit": -0.01}}]}, {"parts": [{"species": "NiCp", "name": "(cyclopentadienyl)nickel", "spins": {"NiCp": "doublet", "NiCp⁺": "triplet", "NiCp⁻": "triplet"}, "in_ωB97M-V_eV": {"adiabatic ionisation energy": 6.92, "adiabatic electron affinity": 0.61}}, {"species": "H", "name": "hydrogen atom", "spins": {"H": "doublet", "H⁺": "singlet", "H⁻": "singlet"}, "in_ωB97M-V_eV": {"adiabatic ionisation energy": 13.45, "adiabatic electron affinity": 0.76}}], "thresholds": [{"bond dissociation energy at 0 K": "NiCpH → NiCp + H", "eV": {"ωB97M-V": 2.75, "PBE0-D3(BJ)": 2.8, "r²SCAN-D4": 3.13, "B2GP-PLYP-D3(BJ)": 2.18, "CCSD(T)": 2.76}, "agreement": "They agree on its sign, and span 0.95 eV (35% of ωB97M-V's).", "of_which_eV": {"zero-point": -0.2, "spin–orbit": -0.03}}, {"dissociative ionisation": "e⁻ + NiCpH → NiCp⁺ + H + 2 e⁻", "eV": {"ωB97M-V": 9.67, "PBE0-D3(BJ)": 9.57, "r²SCAN-D4": 9.74, "B2GP-PLYP-D3(BJ)": 9.58, "CCSD(T)": 9.69}, "agreement": "They agree on its sign, and span 0.17 eV (2% of ωB97M-V's).", "of_which_eV": {"zero-point": -0.12, "spin–orbit": 0.0}, "dissociation_energy_of_NiCpH⁺_into_these_in_ωB97M-V_eV": 2.71}, {"dissociative ionisation": "e⁻ + NiCpH → NiCp + H⁺ + 2 e⁻", "eV": {"ωB97M-V": 16.2, "PBE0-D3(BJ)": 16.44, "r²SCAN-D4": 16.74, "B2GP-PLYP-D3(BJ)": 15.76, "CCSD(T)": 16.36}, "agreement": "They agree on its sign, and span 0.98 eV (6% of ωB97M-V's).", "of_which_eV": {"zero-point": -0.2, "spin–orbit": -0.03}, "dissociation_energy_of_NiCpH⁺_into_these_in_ωB97M-V_eV": 9.24}, {"dissociative attachment": "e⁻ + NiCpH → NiCp⁻ + H", "eV": {"ωB97M-V": 2.14, "PBE0-D3(BJ)": 2.05, "r²SCAN-D4": 2.23, "B2GP-PLYP-D3(BJ)": 1.48, "CCSD(T)": 2.03}, "agreement": "They agree on its sign, and span 0.75 eV (35% of ωB97M-V's).", "of_which_eV": {"zero-point": -0.26, "spin–orbit": -0.03}, "dissociation_energy_of_NiCpH⁻_into_these_in_ωB97M-V_eV": 3.42}, {"dissociative attachment": "e⁻ + NiCpH → NiCp + H⁻", "eV": {"ωB97M-V": 1.98, "PBE0-D3(BJ)": 2.22, "r²SCAN-D4": 2.45, "B2GP-PLYP-D3(BJ)": 1.67, "CCSD(T)": 2.04}, "agreement": "They agree on its sign, and span 0.78 eV (39% of ωB97M-V's).", "of_which_eV": {"zero-point": -0.2, "spin–orbit": -0.03}, "dissociation_energy_of_NiCpH⁻_into_these_in_ωB97M-V_eV": 3.27}, {"ion pair": "e⁻ + NiCpH → NiCp⁺ + H⁻ + e⁻", "eV": {"ωB97M-V": 8.91, "PBE0-D3(BJ)": 8.99, "r²SCAN-D4": 9.06, "B2GP-PLYP-D3(BJ)": 9.07, "CCSD(T)": 8.97}, "agreement": "They agree on its sign, and span 0.16 eV (2% of ωB97M-V's).", "of_which_eV": {"zero-point": -0.12, "spin–orbit": 0.0}}]}], "notes": ["In ωB97M-V the lowest dissociative ionisation here is e⁻ + NiCpH → NiCp⁺ + H + 2 e⁻, at 9.67 eV. It's the lowest in the other methods too.", "In ωB97M-V the lowest dissociative attachment here is e⁻ + NiCpH → NiH + Cp⁻, at 0.93 eV. It's the lowest in the other methods too."]}, "structures": [{"species": "NiCpH", "spin": "triplet", "⟨S²⟩_in_ωB97M-V": 2.01, "spins_relaxed": ["singlet", "triplet"], "electronic_energies_of_other_low_spins_over_this_one_eV": {"singlet": {"ωB97M-V": 0.42, "PBE0-D3(BJ)": 0.41, "r²SCAN-D4": 0.33, "B2GP-PLYP-D3(BJ)": 0.43, "note": "This is a mixture of spins (⟨S²⟩ is 0.85 in ωB97M-V), so the pure singlet's gap may differ much. It's probably about twice as large."}}, "in_ωB97X-D3(BJ)": {"parts": [{"part": "Ni", "count": 1, "Hirshfeld_charge_e": 0.24, "Hirshfeld_spin": 1.63}, {"part": "Cp", "count": 1, "distances_Å": {"Ni–C": [2.159, 2.159, 2.172, 2.172, 2.192]}, "Hirshfeld_charge_e": -0.07, "Hirshfeld_spin": 0.32}, {"part": "H", "count": 1, "distances_Å": {"Ni–H": 1.542}, "Hirshfeld_charge_e": -0.16, "Hirshfeld_spin": 0.05}], "angles_degrees": {"Cp–Ni–H": [146]}, "zero_point_energy_eV": 2.442, "atoms_Å": "Ni 0.000 0.000 0.000; C 1.768 -0.356 1.187; C 2.072 0.581 0.169; C 1.259 1.730 0.374; C 0.463 1.505 1.524; C 0.766 0.213 2.021; H 2.209 -1.336 1.300; H 2.786 0.442 -0.630; H 1.239 2.612 -0.249; H -0.286 2.175 1.917; H 0.305 -0.264 2.873; H -1.484 0.022 -0.420"}}, {"species": "NiCpH⁺", "spin": "doublet", "⟨S²⟩_in_ωB97M-V": 0.76, "spins_relaxed": ["doublet", "quartet"], "starts_relaxed": {"by the learned potential": 28, "by DFT": 3}, "in_ωB97X-D3(BJ)": {"parts": [{"part": "Ni", "count": 1, "Hirshfeld_charge_e": 0.51, "Hirshfeld_spin": 0.93}, {"part": "Cp", "count": 1, "distances_Å": {"Ni–C": [2.11, 2.111, 2.244, 2.246, 2.496]}, "Hirshfeld_charge_e": 0.39, "Hirshfeld_spin": 0.07}, {"part": "H", "count": 1, "distances_Å": {"Ni–H": 2.718}, "Hirshfeld_charge_e": 0.09, "Hirshfeld_spin": 0.0}], "angles_degrees": {"Cp–Ni–H": [53]}, "zero_point_energy_eV": 2.592, "atoms_Å": "Ni 0.000 0.000 0.000; C 0.288 2.058 1.384; C 0.653 0.740 2.018; C 1.656 0.144 1.302; C 1.890 0.936 0.073; C 1.024 1.996 0.069; H 0.690 2.882 1.991; H 0.270 0.397 2.970; H 2.203 -0.747 1.581; H 2.634 0.711 -0.679; H 0.968 2.760 -0.695; H -0.788 2.251 1.304"}}, {"species": "NiCpH⁻", "spin": "doublet", "⟨S²⟩_in_ωB97M-V": 0.76, "spins_relaxed": ["doublet", "quartet"], "starts_relaxed": {"by the learned potential": 24, "by DFT": 3}, "in_ωB97X-D3(BJ)": {"parts": [{"part": "Ni", "count": 1, "Hirshfeld_charge_e": -0.16, "Hirshfeld_spin": 0.96}, {"part": "Cp", "count": 1, "distances_Å": {"Ni–C": [2.134, 2.272, 2.272, 2.528, 2.528]}, "Hirshfeld_charge_e": -0.59, "Hirshfeld_spin": 0.04}, {"part": "H", "count": 1, "distances_Å": {"Ni–H": 1.582}, "Hirshfeld_charge_e": -0.25, "Hirshfeld_spin": 0.0}], "angles_degrees": {"Cp–Ni–H": [158]}, "zero_point_energy_eV": 2.364, "atoms_Å": "Ni 0.000 0.000 0.000; C 1.817 -0.651 1.200; C 2.109 0.279 0.162; C 1.576 1.538 0.559; C 1.012 1.389 1.853; C 1.159 0.048 2.246; H 2.093 -1.697 1.210; H 2.671 0.077 -0.740; H 1.636 2.458 -0.006; H 0.498 2.163 2.410; H 0.779 -0.394 3.159; H -1.496 -0.288 -0.424"}}], "notes_on_the_results": {"doubts": ["ωB97M-V is 0.51 eV from CCSD(T) for e⁻ + NiCpH → NiH + Cp⁺ + 2 e⁻ (and over 0.35 eV for 4 more thresholds), so the main value is unsure.", "The double hybrid lies 0.63 eV outside the other functionals' range for the vertical electron affinity (and over 0.6 eV for the adiabatic electron affinity). Either side may be wrong, as where one determinant describes a species badly.", "In the reference determinant of B2GP-PLYP-D3(BJ), NiH is a mixture of spins (⟨S²⟩ is 1.41, against 0.75 for a pure doublet), which makes B2GP-PLYP-D3(BJ) less sure.", "The methods disagree on the spin of NiH⁻: the singlet is lower in B2GP-PLYP-D3(BJ), by up to 0.58 eV. The relaxed NiH⁻ is taken as the triplet in every method.", "The singlet of NiCp⁻ lies too close to its triplet to be sure of its spin.", "In ωB97M-V, NiCpH⁺ at the neutral's structure is a mixture of spins (⟨S²⟩ is 1.04, against 0.75 for a pure doublet), and no energy is corrected for that."]}, "run_times": ["ωB97X-D3(BJ) relaxations of a neutral species, with its vibrations, and its single points in four functionals and with spin–orbit coupling, and its ions at that structure, its Hartree–Fock orbitals and its dipole in small fields, in PySCF, 2 runs (11 to 12 atoms): 1,574 to 1,673 s each on 8 vCPUs (AMD EPYC).", "CCSD(T) in a quadruple-zeta basis, in PySCF, 12 runs (11 to 12 atoms): 1,378 to 3,931 s each on 16 vCPUs (AMD EPYC, Intel Xeon).", "search over the ions' shapes, conformers and spins, with the learned potential OrbMol-v2, 3 runs (10 to 12 atoms): 28 to 64 s each on 4 vCPUs (AMD EPYC).", "ωB97X-D3(BJ) relaxations of a cation, with its vibrations, and its single points in four functionals and with spin–orbit coupling, in PySCF, 2 runs (11 to 12 atoms): 862 to 1,756 s each on 8 vCPUs (AMD EPYC).", "ωB97X-D3(BJ) relaxations of an anion, with its vibrations, and its single points in four functionals and with spin–orbit coupling, in PySCF, 2 runs (11 to 12 atoms): 1,526 to 2,367 s each on 8 vCPUs (AMD EPYC).", "search over shapes, conformers and spins, with the learned potential OrbMol-v2 (2 atoms): 8 s on 4 vCPUs (Intel Xeon).", "ωB97X-D3(BJ) relaxations of a neutral species, with its vibrations, and its single points in four functionals and with spin–orbit coupling, and its ions at that structure, its Hartree–Fock orbitals and its dipole in small fields, in PySCF, 3 runs (1 to 10 atoms): 6 to 519 s each on 4 vCPUs (AMD EPYC).", "CCSD(T) in a quadruple-zeta basis, in PySCF, 6 runs (1 to 2 atoms): 4 to 55 s each on 4 vCPUs (AMD EPYC, Intel Xeon).", "ωB97X-D3(BJ) relaxations of a cation, with its vibrations, and its single points in four functionals and with spin–orbit coupling, in PySCF, 3 runs (1 to 10 atoms): 4 to 537 s each on 4 vCPUs (AMD EPYC, Intel Xeon).", "ωB97X-D3(BJ) relaxations of an anion, with its vibrations, and its single points in four functionals and with spin–orbit coupling, in PySCF, 3 runs (1 to 10 atoms): 4 to 441 s each on 4 vCPUs (AMD EPYC).", "CCSD(T) in a quadruple-zeta basis, in PySCF, 3 runs (10 atoms): 145 to 487 s each on 8 vCPUs (AMD EPYC, Intel Xeon)."]}